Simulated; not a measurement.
{"formula": "Cs3Cd2GeCl9", "space_group": "P-3m1", "property": "refractive index and optical absorption", "method": {"name": "r²SCAN+rVV10 by independent particles, moved to HSE06's gap, without excitons, local fields, phonons or spin–orbit coupling", "program": "dft", "known_error": "In our tests on 54 crystals with direct gaps over 1.2 eV, it missed the refractive index measured below the gap by 3% on average, while Abbe numbers were about a quarter too high, and absorption near the edge was often only half the measured."}, "notes": ["The onsets share the error of HSE06's gap. In our tests on 31 oxides and halides of Zn, Cd, Ga, In, Ge, Sn or Sb, HSE06's gap was nearly always narrower than the measured one, by 0.55 eV on average.", "The remaining notes are on the crystal's structure and ground state.", "The gap of a halide in r²SCAN+rVV10 is typically 25 to 35% too narrow, by our tests."], "caution": "Some of these results are doubtful; see the notes after them.", "values": {"refractive_index_at_long_wavelengths": 1.92, "electronic_permittivity": 3.69, "refractive_index_at_589_nm": 2.0, "birefringence_at_long_wavelengths": 0.001, "birefringence_at_589_nm": 0.0, "abbe_number": null, "onset_of_direct_absorption_at_1_per_μm_eV": 3.59, "onset_above_band_gap_eV": 1.11, "onset_of_direct_absorption_at_10_per_μm_eV": 3.62, "direct_absorption_at_589_nm_per_μm": 0, "efficiency_of_an_ideal_solar_cell_0.5_μm_thick_by_direct_absorption_percent": 0.6}, "structure": {"cell": {"a": 7.394, "c": 9.053}, "sites": [["Cs", "1a", 0, 0, 0], ["Cs", "2d", "1/3", "2/3", 0.333], ["Cd", "2d", "1/3", "2/3", 0.8339], ["Ge", "1b", 0, 0, 0.5], ["Cl", "3e", 0.5, 0, 0], ["Cl", "6i", 0.167, 0.833, 0.667]], "relaxed_in": "r²SCAN+rVV10", "starting_structure": "a calculated one from the Alexandria database"}, "ground_state": {"method": "r²SCAN+rVV10", "program": "dft", "energy_above_hull_meV_per_atom": 8, "magnetic_order": "none"}, "notes_on_the_results": {"notes": ["Every transition is moved up by 0.58 eV, which makes the least direct gap 3.59 eV, as in HSE06. The band gap in HSE06 is 2.49 eV, and without phonons nothing is absorbed between the two.", "The transition across r²SCAN+rVV10's least direct gap, at M, is allowed: its Kane energy 2|p|²/m is 3.60 eV, as a mean over polarisations (5.3 across c and 0.19 along c).", "The polarisations' onsets lie close together: their spread, from where one reaches 1 per μm to where all do, is 0.02 eV.", "Up to 11 eV, the mean ε₂, smoothed by 0.1 eV, has 5 peaks, of which the lowest in energy and the most prominent are 4.1 at 3.8 eV, 2.9 at 5.4 eV, 3.2 at 6.7 eV and 4.2 at 9.2 eV.", "The index rises by 0.0688 from 656 to 486 nm, for an Abbe number of 14.5, which doesn't count, since with phonons the crystal would absorb some of that light across its indirect gap.", "Sunlight (AM1.5G) offers 6.4 mA/cm² above the band gap of 2.49 eV, of which a film 500 nm thick on a mirror, with no reflection at its front, absorbs 0.3 by direct transitions. With only the radiative loss of a perfect absorber with that gap, a film's efficiency would be 0.6%. With so indirect a gap a real film also absorbs with a phonon's help, as silicon does, and could be far more efficient."]}, "run_times": {"this_property": ["HSE06 single point with band energies (15 atoms, 18 k-points, bands at 2 k-points): 13 s on 16 vCPUs (AMD EPYC).", "r²SCAN+rVV10 single point with independent-particle optics (15 atoms, 36 k-points, 148 bands, k·p interpolation between the k-points): 91 s on 4 vCPUs (Intel Xeon).", "r²SCAN+rVV10 single point with independent-particle optics (15 atoms, 36 k-points, 1 k-point for the optics, 33 empty bands): 29 s on 4 vCPUs (Intel Xeon).", "Together these used 11 vCPU-minutes."]}}